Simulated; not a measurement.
{"formula": "YMg2P2", "space_group": "P-3m1", "property": "electric field gradients and quadrupole couplings", "method": {"name": "r²SCAN", "program": "dft", "known_error": "In our tests on 74 crystals, 83 quadrupole couplings of various elements lay typically 10% from the measured ones, and within 25% four times in five, though small ones can be far off."}, "notes": ["The gradients are for atoms at rest. Vzz is the tensor's principal value of largest size. A coupling is the size of eQVzz/h, for the isotope's tabulated quadrupole moment Q (Stone, IAEA, INDC(NDS)-0833, 2021)."], "caution": "Some of these results are doubtful; see the notes after them.", "structure": {"cell": {"a": 4.178, "c": 6.769}, "sites": [["Y", "1a", 0, 0, 0], ["Mg", "2d", "1/3", "2/3", 0.3611], ["P", "2d", "1/3", "2/3", 0.752]], "relaxed_in": "r²SCAN", "starting_structure": "a calculated one from the Alexandria database"}, "values": {"sites": {"Y": {"Vzz_1e21_V_per_m2": -0.09, "asymmetry": 0.0}, "Mg": {"Vzz_1e21_V_per_m2": 0.07, "asymmetry": 0.0, "Vzz_axis": "along c (towards a neighbouring P)", "isotope": "25Mg", "quadrupole_coupling_size_MHz": 0.339, "highest_NQR_line_MHz": 0.102}, "P": {"Vzz_1e21_V_per_m2": 0.12, "asymmetry": 0.0}}}, "ground_state": {"method": "r²SCAN", "program": "dft", "energy_above_hull_meV_per_atom": 77, "magnetic_order": "none"}, "notes_on_the_results": {"notes": ["At Mg, a coarser mesh of k-points changes the gradient by 12%.", "At Y and P, a coarser mesh of k-points may change the gradient by up to a quarter, or by 0.04 × 10²¹ V/m² where it is small."]}, "run_times": {"this_property": ["r²SCAN single point with electric field gradients (5 atoms, 4,356 k-points): 9 s on 16 vCPUs (AMD EPYC).", "r²SCAN single point with electric field gradients (5 atoms, 2,250 k-points): 11 s on 4 vCPUs (AMD EPYC).", "Together these used 3.1 vCPU-minutes."]}}